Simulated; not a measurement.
{"defect": "a vacancy of O", "place": "3.0 Å into the amorphous HfO₂ from interface 2, monolayer MoS₂ over amorphous HfO₂", "stack": "amorphous HfO₂ on monolayer MoS₂", "series": ["the O vacancy in a stack of amorphous HfO₂ on monolayer MoS₂, by its depth at interface 2, monolayer MoS₂ over amorphous HfO₂"], "model": "The clean cell has 198 atoms and is 12.7 × 11.0 Å in the plane. It repeats 6 Å of monolayer MoS₂ and 13 Å of amorphous HfO₂, with no vacuum. The periodic stack alternates unstrained monolayer MoS₂ with amorphous HfO₂, whose outermost O atoms are 11 Å apart, across van der Waals gaps. One S atom has a weak bond of 2.9 Å to an exposed Hf. The oxide's faces have 2.9 hydroxyl groups per nm². The oxide was melted and quenched alone, between flat walls, on the learned potential NEP89, and then annealed on the learned potential PET-MAD, while a restraint kept the film from polarising along the normal. This one was chosen from 8 that r²SCAN+rVV10 relaxed, by their energies, gaps, built-in fields and odd coordinations. r²SCAN+rVV10 aged it by keeping whichever of 252 local disturbances lowered it without ordering the glass further, and relaxed its atoms and its period. It is one model of many possible local structures.", "method": "Plane-wave PAW DFT in our DFT code, with waves that fade out about a cutoff of 510 eV and end at 561, the one k-point (¼, ¼, ¼) and 0.01 eV of Gaussian smearing. The meta-GGA r²SCAN and the screened hybrid HSE06 each relaxed all the atoms, at a fixed lattice. In this stack r²SCAN has rVV10 and HSE06 has D3(BJ), and the others have no dispersion. In the model that corrects for periodic images, the sheet has its bulk crystal's permittivities over one layer's spacing, and a further 0.6 Å of vacuum, with smoothed edges, parts it from the insulator on each side. That width was fitted to the far atoms' potentials in 58 charged states of such stacks with glasses, and in five with h-BN. The learned potential PET-MAD, which knows no charge, relaxed 40 starts near this site and proposed 8 forms. Rough neutral single points, and then the relaxed states' orbitals, suggested which charges could be stable with the Fermi level between about -0.9 and 3.7 eV on HSE06's scale below. No charge past ±4 was tried, nor past ±2 in a cell that differs from the clean one only by an O atom or an added H. r²SCAN relaxed the likeliest forms, and some that were built by rule, with the charge +2, +1, 0 or −1. In each charge that it held, it also relaxed any new form among the lowest two that another learned potential found from those forms and 32 or more distortions. That search had two rounds, whose starts and forms are counted together, repeats included. The second had more and other distortions, and handed up to twice as many forms to r²SCAN. HSE06 relaxed the lowest of them and further starts, with the charge +2, +1 or 0. Each charge's lowest state was then solved again, in every functional, with a free spin and a search for lower electronic states. A charge counts only if it stays at the defect. Its periodic images are removed by this study's own solution of Komsa and Pasquarello's model, with a Gaussian charge and a fitted dipole between layers of calculated permittivity, lined up at the far atoms. As a check, HSE06 relaxed each state again in a cell of twice the area, without that search. A layer's band edges are calculated apart, in the same functional on a k-mesh, and lined up by the potential at its inner atoms. They are the bulk material's, and lack a thin layer's confinement, though a monolayer's are those of the lone sheet. A crystal's have r²SCAN's shift from spin–orbit coupling, which nothing else has, and a glass's lie in the tails of its bands. No energy has vibrations or temperature.", "known_errors": "Against 10 measured levels of dangling bonds at Si and SiC under SiO₂, HSE06 was 0.58 eV off on average (28% of the gap). That failed our check, as it did no better between like cases than predicting no change. On Si its +1/0 levels were on average 0.31 eV too low (28%), and its 0/−1 levels 0.13 eV too high (12%). On SiC those of a C adatom over a second-layer C, which may not be the measured centre, were 2.01 eV too high (62%). Against 46 measured levels of main-group defects in bulk crystals, placed in the middle of such stacks' channels, HSE06 gave a value for 43, and was 0.13 eV off on average (7% of the gap). That missed our marks, but beat predicting no change between like cases. Against 24 measured levels of transition metals placed likewise, HSE06 was 0.18 eV off on average (13% of the gap). That passed our check. Against 9 measured levels in insulators, which are less surely assigned, HSE06 gave a value for 7, and was 0.54 eV off on average (8% of the insulator's calculated gap), mostly too low. That missed our marks, but beat predicting no change between like cases. Against 36 measured valence offsets at insulators, HSE06 was 0.73 eV off on average (36% of their size), mostly too low. That missed our marks, but beat predicting no change between like cases. HSE06's isotropic hyperfine couplings were a median of 22% from 9 measured ones. That missed our marks, but beat predicting no change between like cases. A 4×4 k-mesh moved r²SCAN's formation energies of seven defects by up to 0.03 eV (about 1%) in a stack on Si that is 12 Å wide, and a Si vacancy's by 0.18 eV (about 5%) in one of 11 Å. The search for forms had one round unless the method says two, and it can miss a lower one, above all in a glass. After one round, a harder search put some charge over 0.1 eV lower in r²SCAN in 18 of 70 random defects, by 0.55 eV on average (19% of those formation energies) and up to 1.3. After two, a third round did so in 8 of 50 others, by 0.47 eV on average (23% of those formation energies) and up to 1.0. A state with fewer than two unpaired electrons had our DFT code's light search for lower electronic states, and its standard one lowered none of 180 such states. In 139 defects, VASP's r²SCAN levels on the same structures differed by 0.02 eV on average (0.8% of the first layer's HSE06 gap).", "notes": ["In r²SCAN the search found a lower electronic state for charge 0, whose energy is given without a relaxation of its own.", "In r²SCAN charge +2 lies 0.65 eV lower, by its relaxation alone, once the defect has moved to a site nearby, which isn't counted here.", "No vacancy was annealed. An ionic glass can close up around an ionised one, so charge +2 may reach lower forms, which would raise its levels. In two bulk cells of amorphous IGZO, anneals gained 0.5 to 0.9 eV, though much of that may have been the glass's own ageing.", "The defect may have further levels in its own layer's wider gap, since a charge whose orbital lies in the bands of monolayer MoS₂ can't be kept on it here.", "At a level outside the gap of monolayer MoS₂, one of the two charges would in time give its carrier to those bands. It stays at the defect here, since this thin cell's gap is wider or its own atoms hold it.", "In the cell of twice the area, the stack rearranged far from the defect in charge +2, so that gives no check."], "conventions": "Edges, levels and orbitals count from each functional's own valence edge of monolayer MoS₂, where that layer comes nearest to the defect. A formation energy has the Fermi level there, and exchanges atoms with O₂ molecules. Atoms keep their numbers in the clean stack. The near atoms' places count from the defect's centre, with z across the layers. Each is at its periodic image nearest that, so a bond may cross the cell's edge. An IAO charge is an atom's charge in our DFT code's intrinsic atomic orbitals. A distortion leaves out any shift of the whole sheet against the film.", "the_site_in_the_clean_stack_in_HSE06": {"atoms": [{"atom": "O135", "bonds_angstrom": ["Hf 2.068", "Hf 2.199", "Hf 2.258", "Hf 2.269"], "bond_angles_degrees": [96.0, 97.4, 100.3, 104.1, 106.1, 143.0], "iao_charge": -0.78}], "distances_between_its_neighbours_angstrom": [3.26, 3.36, 3.41, 3.43, 3.56, 4.05]}, "band_edges_eV": {"HSE06": {"monolayer MoS₂": {"valence": 0.0, "conduction": 2.12}, "amorphous HfO₂": {"valence": -0.89, "conduction": 4.66}}, "HISS": {"monolayer MoS₂": {"valence": 0.0, "conduction": 2.14}, "amorphous HfO₂": {"valence": -1.31, "conduction": 5.04}}, "TASK": {"monolayer MoS₂": {"valence": 0.0, "conduction": 1.76}, "amorphous HfO₂": {"valence": -0.4, "conduction": 4.92}}, "r²SCAN": {"monolayer MoS₂": {"valence": 0.0, "conduction": 1.73}, "amorphous HfO₂": {"valence": -0.48, "conduction": 3.93}}}, "lowest held charges as the Fermi level rises through the gap of monolayer MoS₂": {"HSE06": ["+2"], "HISS": ["+2"], "TASK": ["+2"], "r²SCAN": ["+2"]}, "charge_transition_levels": [{"charges": "+2/+1", "eV": {"HSE06": 2.68, "HISS": 2.84, "TASK": 2.68, "r²SCAN": 2.24}, "against monolayer MoS₂": {"over the conduction edge": ["HSE06", "HISS", "TASK", "r²SCAN"]}, "in_HSE06": {"both_charges_can_be_the_lowest": true, "note": "The two charges differ in their bonds, so the distortion and any relaxation energy include that rebonding, which may have a barrier.", "from the edges of monolayer MoS₂, eV": {"over_valence": 2.68, "under_conduction": -0.56}, "from the edges of amorphous HfO₂, eV": {"over_valence": 3.57, "under_conduction": 1.98}, "at the fixed atoms of charge +1": {"vertical_level_eV": 1.16, "relaxation_energy_eV": 1.53}}}, {"charges": "+1/0", "eV": {"HSE06": 2.8, "HISS": 3.02, "TASK": 2.77, "r²SCAN": 2.32}, "against monolayer MoS₂": {"over the conduction edge": ["HSE06", "HISS", "TASK", "r²SCAN"]}, "in_HSE06": {"both_charges_can_be_the_lowest": true, "from the edges of monolayer MoS₂, eV": {"over_valence": 2.8, "under_conduction": -0.68}, "from the edges of amorphous HfO₂, eV": {"under_conduction": 1.86}, "at the fixed atoms of charge 0": {"vertical_level_eV": 1.83, "relaxation_energy_eV": 0.98}, "eV in a cell of twice the area": 2.83}}], "U = E(q+1) + E(q−1) − 2E(q), in eV, by q": {"+1": {"HSE06": 0.12, "HISS": 0.18, "TASK": 0.08, "r²SCAN": 0.08}}, "charge_states": [{"charge": "+2", "formation_energy_eV": {"HSE06": 1.03, "HISS": 0.86, "r²SCAN": 2.01}, "in_HSE06": {"net_spin_moment_mu_B": 0, "atoms": [{"atom": "Hf66", "bonds_angstrom": {"O154": 1.955, "O146": 2.021, "O149": 2.025, "O119": 2.119, "O133": 2.15, "O184": 2.258}, "iao_charge": 1.46, "iao_charge_in_the_clean_stack": 1.5}, {"atom": "Hf76", "bonds_angstrom": {"O117": 1.934, "O140": 1.99, "O147": 2.0, "O136": 2.097, "O181": 2.337}, "iao_charge": 1.58, "iao_charge_in_the_clean_stack": 1.6}, {"atom": "Hf87", "bonds_angstrom": {"O154": 1.972, "O181": 2.024, "O106": 2.078, "O109": 2.128, "O152": 2.172, "O115": 2.225}, "iao_charge": 1.57, "iao_charge_in_the_clean_stack": 1.6}, {"atom": "Hf55", "bonds_angstrom": {"O171": 2.011, "O145": 2.027, "O106": 2.035, "O119": 2.055, "O164": 2.058, "O117": 2.171}, "iao_charge": 1.48, "iao_charge_in_the_clean_stack": 1.47}, {"atom": "Hf57", "bonds_angstrom": {"O114": 1.954, "O158": 2.031, "O185": 2.034, "O150": 2.043, "O133": 2.125}, "iao_charge": 1.54, "iao_charge_in_the_clean_stack": 1.56}, {"atom": "O154", "bonds_angstrom": {"Hf66": 1.955, "Hf87": 1.972}, "bond_angles_degrees": [150.2], "iao_charge": -0.76, "iao_charge_in_the_clean_stack": -0.81}], "distances_across_the_defect_angstrom": {"Hf66–Hf55": 3.39, "Hf87–Hf55": 3.6, "Hf76–Hf55": 3.77, "Hf66–Hf87": 3.79, "Hf76–Hf87": 3.9, "Hf66–Hf76": 4.3}, "new_bonds_angstrom": {"Hf52–O143": 2.32, "Hf58–O159": 2.55}, "broken_bonds_angstrom": {"Hf57–O154": 3.56}, "largest_move_of_a_host_atom_angstrom": {"within 5 Å": 1.08, "beyond": 0.31}, "included_correction_for_periodic_images_eV": 0.17, "near_atoms_angstrom": {"O154": [1.04, 1.01, 0.71], "Hf66": [-0.46, 2.12, 0.12], "O117": [-0.36, -1.89, -1.08], "Hf55": [0.02, -0.16, -2.34], "Hf76": [-0.93, -2.11, 0.75], "O181": [1.36, -1.75, 1.09], "Hf87": [2.48, -0.27, 0.29], "O106": [1.89, -0.62, -1.67], "O119": [0.05, 1.85, -1.92], "O146": [-2.24, 1.39, 0.74], "O164": [-2.02, -0.04, -2.1], "O136": [-2.74, -1.23, 1.32], "O184": [-1.88, 3.14, -1.3], "O133": [0.73, 3.84, -0.41], "O171": [-0.1, -1.76, -3.55], "O149": [-1.12, 3.54, 1.41], "O147": [-2.34, -3.26, -0.06], "O140": [-0.06, -3.8, 1.34], "O152": [3.68, -1.99, -0.28], "O145": [0.48, 0.58, -4.17], "O115": [4.11, 0.53, -1.0], "O109": [4.2, -0.47, 1.54], "O114": [3.94, 2.75, 0.97], "Hf57": [2.72, 4.12, 0.28], "O185": [3.13, 3.94, -1.71], "O158": [1.65, 5.42, 1.4], "O150": [3.67, -5.11, -0.13]}}}, {"charge": "+1", "formation_energy_eV": {"HSE06": 3.71, "HISS": 3.7, "r²SCAN": 4.25}, "in_HSE06": {"net_spin_moment_mu_B": 1, "atoms": [{"atom": "Hf66", "bonds_angstrom": {"O146": 2.065, "O149": 2.072, "O119": 2.079, "O154": 2.099, "O133": 2.165, "O184": 2.284}, "iao_charge": 1.35, "iao_charge_in_the_clean_stack": 1.5}, {"atom": "Hf76", "bonds_angstrom": {"O117": 1.937, "O140": 2.032, "O147": 2.037, "O136": 2.118, "O181": 2.281}, "iao_charge": 1.51, "iao_charge_in_the_clean_stack": 1.6}, {"atom": "Hf87", "bonds_angstrom": {"O181": 2.035, "O106": 2.063, "O154": 2.083, "O109": 2.15, "O152": 2.199, "O115": 2.209}, "iao_charge": 1.52, "iao_charge_in_the_clean_stack": 1.6}, {"atom": "Hf55", "bonds_angstrom": {"O106": 2.039, "O164": 2.043, "O171": 2.052, "O145": 2.064, "O119": 2.068, "O117": 2.161}, "iao_charge": 1.36, "iao_charge_in_the_clean_stack": 1.47}], "distances_across_the_defect_angstrom": {"Hf66–Hf55": 3.3, "Hf87–Hf55": 3.52, "Hf66–Hf87": 3.53, "Hf76–Hf55": 3.6, "Hf76–Hf87": 3.82, "Hf66–Hf76": 4.17}, "largest_move_of_a_host_atom_angstrom": {"within 5 Å": 0.33, "beyond": 0.13}, "hirshfeld_spins": {"Hf66": 0.28, "Hf55": 0.18, "Hf76": 0.15, "Hf87": 0.12}, "hyperfine_couplings_MHz": [{"atom": "Hf66", "isotope": "Hf-177", "isotropic": 109.9, "principal_values": [95.9, 97.3, 136.5]}, {"atom": "Hf55", "isotope": "Hf-177", "isotropic": 29.5, "principal_values": [20.5, 22.5, 45.4]}, {"atom": "Hf76", "isotope": "Hf-177", "isotropic": 23.2, "principal_values": [17.5, 17.6, 34.6]}, {"atom": "O181", "isotope": "O-17", "isotropic": -13.8, "principal_values": [-22.0, -9.8, -9.7]}], "localised_orbitals": [{"eV": 1.55, "spin": "up", "filling": 1.0, "share_on_the_near_atoms": 0.92, "largest_shares": {"Hf66": 0.23, "Hf55": 0.13, "Hf76": 0.11, "Hf87": 0.07}}], "included_correction_for_periodic_images_eV": 0.05, "near_atoms_angstrom": {"Hf66": [-0.34, 2.05, 0.06], "Hf76": [-0.87, -2.05, 0.65], "Hf55": [-0.01, -0.21, -2.33], "O181": [1.34, -1.66, 1.05], "O117": [-0.34, -2.03, -1.21], "Hf87": [2.42, -0.15, 0.23], "O154": [1.65, 1.75, 0.64], "O106": [1.9, -0.59, -1.72], "O146": [-2.18, 1.37, 0.73], "O119": [0.08, 1.83, -1.96], "O164": [-2.04, -0.07, -2.12], "O136": [-2.72, -1.24, 1.3], "O184": [-1.85, 3.08, -1.31], "O149": [-1.07, 3.49, 1.36], "O133": [0.64, 3.89, -0.53], "O140": [0.02, -3.77, 1.25], "O147": [-2.34, -3.24, -0.11], "O171": [-0.09, -1.8, -3.62], "O152": [3.66, -1.89, -0.27], "O145": [0.44, 0.57, -4.18], "O115": [4.11, 0.61, -0.97], "O109": [4.13, -0.34, 1.52]}}, "change of HSE06's formation energy in a cell of twice the area, eV": -0.02}, {"charge": "0", "formation_energy_eV": {"HSE06": 6.51, "HISS": 6.71, "r²SCAN": 6.57}, "in_HSE06": {"net_spin_moment_mu_B": 0, "atoms": [{"atom": "Hf66", "bonds_angstrom": {"O119": 2.074, "O146": 2.087, "O154": 2.117, "O149": 2.128, "O133": 2.204, "O184": 2.314}, "iao_charge": 1.27, "iao_charge_in_the_clean_stack": 1.5}, {"atom": "Hf76", "bonds_angstrom": {"O117": 1.937, "O140": 2.074, "O147": 2.092, "O136": 2.143, "O181": 2.25}, "iao_charge": 1.44, "iao_charge_in_the_clean_stack": 1.6}, {"atom": "Hf87", "bonds_angstrom": {"O181": 2.03, "O106": 2.068, "O154": 2.111, "O109": 2.206, "O152": 2.232, "O115": 2.284}, "iao_charge": 1.39, "iao_charge_in_the_clean_stack": 1.6}, {"atom": "Hf55", "bonds_angstrom": {"O106": 2.034, "O164": 2.045, "O119": 2.08, "O171": 2.088, "O145": 2.104, "O117": 2.158}, "iao_charge": 1.26, "iao_charge_in_the_clean_stack": 1.47}], "distances_across_the_defect_angstrom": {"Hf66–Hf55": 3.22, "Hf87–Hf55": 3.35, "Hf66–Hf87": 3.37, "Hf76–Hf55": 3.47, "Hf76–Hf87": 3.61, "Hf66–Hf76": 4.03}, "largest_move_of_a_host_atom_angstrom": {"within 5 Å": 0.1, "beyond": 0.04}, "localised_orbitals": [{"eV": 2.14, "spin": "both", "filling": 1.0, "share_on_the_near_atoms": 0.92, "largest_shares": {"Hf66": 0.21, "Hf55": 0.14, "Hf87": 0.14, "Hf76": 0.14}}], "included_correction_for_periodic_images_eV": 0.0, "near_atoms_angstrom": {"Hf66": [-0.32, 2.0, 0.04], "Hf76": [-0.8, -1.96, 0.61], "Hf55": [-0.01, -0.21, -2.28], "Hf87": [2.28, -0.15, 0.16], "O117": [-0.29, -2.09, -1.25], "O181": [1.38, -1.71, 1.1], "O154": [1.7, 1.82, 0.65], "O146": [-2.2, 1.4, 0.74], "O119": [0.08, 1.85, -1.99], "O106": [1.94, -0.59, -1.83], "O164": [-2.04, -0.07, -2.12], "O136": [-2.69, -1.22, 1.3], "O184": [-1.86, 3.08, -1.31], "O149": [-1.06, 3.5, 1.36], "O147": [-2.32, -3.17, -0.17], "O140": [0.04, -3.76, 1.21], "O133": [0.65, 3.89, -0.54], "O171": [-0.1, -1.8, -3.62], "O152": [3.62, -1.88, -0.29], "O145": [0.45, 0.57, -4.18], "O115": [4.09, 0.63, -0.99], "O109": [4.04, -0.24, 1.5]}}, "change of HSE06's formation energy in a cell of twice the area, eV": 0.0}], "to_add_to_HSE06's_formation_energies_eV": {"with O from amorphous HfO₂ that is in equilibrium with the element Hf": -5.25}, "charges_tried_and_not_held": {"r²SCAN": {"−1": "an electron lay in the stack's own empty states, wholly or in part"}}, "agreement_of_the_functionals": {"formation_energies_of_one_sign": "3 of 3"}, "run_times": ["r²SCAN relaxation in our DFT code, 14 runs (197 to 198 atoms): 98 to 772 s each on 16 vCPUs (AMD EPYC, Intel Xeon).", "search of the defect's forms with the learned potential PET-MAD, 2 runs (197 atoms): 313 to 340 s each on 16 vCPUs (AMD EPYC).", "r²SCAN single point with a search for lower states in our DFT code, 6 runs (197 to 198 atoms): 454 to 4,524 s each on 16 vCPUs (AMD EPYC, AMD EPYC 9755, Intel Xeon).", "r²SCAN rough single points on the proposed forms in our DFT code (197 atoms): 476 s on 16 vCPUs (Intel Xeon).", "relaxations with a learned potential, and not DFT, 6 runs (197 atoms): 6 to 18 s each on one shared H100.", "HSE06 relaxation in our DFT code, 4 runs (197 to 198 atoms): 648 to 3,641 s each on 16 vCPUs (AMD EPYC, Intel Xeon).", "HSE06 single point with a search for lower states in our DFT code (198 atoms): 58 s on one H200.", "HSE06 single point with a search for lower states in our DFT code, 5 runs (197 atoms): 1,090 to 1,810 s each on 32 vCPUs (AMD EPYC, Intel Xeon).", "HISS single point with a search for lower states in our DFT code, 3 runs (197 atoms): 1,637 to 1,836 s each on 32 vCPUs (AMD EPYC, Intel Xeon).", "HISS single point with a search for lower states in our DFT code (198 atoms): 92 s on one H100.", "TASK single point with a search for lower states in our DFT code, 4 runs (197 to 198 atoms): 447 to 1,867 s each on 16 vCPUs (AMD EPYC, Intel Xeon, Intel Xeon 6975P-C).", "HSE06 relaxation in our DFT code (396 atoms): 50 s on one H200.", "HSE06 relaxation in our DFT code, 3 runs (395 atoms): 61 to 119 s each on one H100."]}